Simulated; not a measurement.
{"formula": "AgRuBrCl6", "space_group": "P1", "property": "refractive index and optical absorption", "method": {"name": "r²SCAN+rVV10 by independent particles, moved to HSE06's gap, without excitons, local fields, phonons or spin–orbit coupling", "program": "dft", "known_error": "We have no test on magnets, and in our tests on 54 other crystals with direct gaps over 1.2 eV, it missed the refractive index measured below the gap by 3% on average."}, "notes": ["The onsets share the error of HSE06's gap. In our one test on a magnet of a 4d or 5d metal HSE06's gap was about 2 eV wider than the measured one, and in 44 magnetic insulators of 3d metals it missed by 0.7 eV on average.", "Coordinates of k are in the reciprocal axes of the conventional cell.", "The remaining notes are on the crystal's structure and ground state.", "Without a U, the gap in r²SCAN+rVV10 of a compound with moments on an open d shell can be several times too narrow.", "r²SCAN+rVV10 can choose the wrong magnetic order, or give one to a crystal that really has none."], "caution": "Some of these results are doubtful; see the notes after them.", "structure": {"cell": {"a": 6.322, "b": 6.433, "c": 7.092, "alpha": 93.09, "beta": 93.52, "gamma": 118.58}, "sites": [["Ag", "1a", 0, 0, 0], ["Ru", "1a", 0.6392, 0.3584, 0.9701], ["Br", "1a", 0.794, 0.19, 0.4772], ["Cl", "1a", 0.3216, 0.0433, 0.7768], ["Cl", "1a", 0.3814, 0.3844, 0.1726], ["Cl", "1a", 0.6218, 0.6218, 0.7794], ["Cl", "1a", 0.6425, 0.0446, 0.142], ["Cl", "1a", 0.9405, 0.3453, 0.7943], ["Cl", "1a", 0.9619, 0.645, 0.176]], "relaxed_in": "r²SCAN+rVV10", "starting_structure": "a calculated one from the Alexandria database"}, "values": {"refractive_index_at_long_wavelengths": 2.53, "electronic_permittivity": 6.46, "refractive_index_at_589_nm": 1.36, "refractive_index_at_589_nm_by_polarisation": {"at 48° from b": 0.48, "at 20° from a": 1.34, "nearly perpendicular to the ab plane": 2.26}, "birefringence_at_long_wavelengths": 0.5, "birefringence_at_589_nm": 1.783, "abbe_number": null, "onset_of_direct_absorption_at_1_per_μm_eV": 1.34, "onset_above_band_gap_eV": 0.11, "onset_of_direct_absorption_at_10_per_μm_eV": 1.37, "direct_absorption_at_589_nm_per_μm": 12, "efficiency_of_an_ideal_solar_cell_0.5_μm_thick_by_direct_absorption_percent": 28.5}, "ground_state": {"method": "r²SCAN+rVV10", "program": "dft", "energy_above_hull_meV_per_atom": 62, "magnetic_order": "ferromagnetic", "kind_of_order_is_decided_in_this_method": false}, "notes_on_the_results": {"notes": ["Every transition is moved up by 1.04 eV, which makes the least direct gap 1.34 eV, as in HSE06. The band gap in HSE06 is 1.24 eV, and without phonons nothing is absorbed between the two.", "The transition across r²SCAN+rVV10's least direct gap, at a point near k = (−0.41, 0.53, 0.17), is weak: its Kane energy 2|p|²/m is 0.08 eV, as a mean over polarisations. The first transition at that point whose mean Kane energy is 1 eV or more lies 2.98 eV higher. But absorption is strong just above that gap, so the transition across the least direct gap doesn't describe the edge.", "The polarisations' onsets lie close together: their spread, from where one reaches 1 per μm to where all do, is 0.02 eV.", "Up to 8 eV, the mean ε₂, smoothed by 0.1 eV, has peaks of 11 at 1.5 eV, 3.5 at 3.0 eV and 3.9 at 4.7 eV.", "Light of 589 nm lies above the direct gap, so the index there is the real part of a complex one, which we haven't tested and which can change fast with the wavelength. The mean index rises by 0.9205 from 656 to 486 nm, for an Abbe number of 0.4, which doesn't count, since the crystal absorbs at or near those wavelengths.", "The mean indices, the absorption, its onsets and the efficiency are from n and k averaged over the three principal polarisations, whose permittivities are the eigenvalues of the complex tensor. The electronic permittivity is the mean of those eigenvalues in the static limit, and so needn't be the mean index squared. At 589 nm the three polarisations have indices of 0.49, 1.32 and 2.26, and coefficients 4πk/λ of 25, 6.7 and 4.5 per μm. The principal polarisations aren't all linear here, so their indices differ from those of linear ones, which give the birefringence. Where the polarisations differ much, a real film or powder can be far from their mean, depending on its grains' size and orientation. Strong transitions at lower photon energies push at least one polarisation's ε₁ near or below zero there. Local fields and those transitions' lifetimes would move and weaken that resonance, so the values at this wavelength are only rough.", "Sunlight (AM1.5G) offers 38.2 mA/cm² above the band gap of 1.24 eV, of which a film 500 nm thick on a mirror, with no reflection at its front, absorbs 32.9 by direct transitions. With only the radiative loss of a perfect absorber with that gap, a film's efficiency would be 28.5%. That is as uncertain as the absorption near the edge.", "The shift exceeds the gap that it corrects, so the strength of the absorption near the edge is uncertain. Where that absorption is strong, the index is uncertain too, even at long wavelengths. In a magnet one shift for all transitions is crude, and those within an ion's own shell, which colour many such crystals, are missing.", "The remaining notes are on the crystal's structure and ground state.", "The crystal's relaxation began in space group C2 with 9 atoms in the primitive cell, and didn't keep that symmetry.", "The ground state leaves out spin–orbit coupling, which is strong on Ru, and can change or remove the moments, and with them the order and any gap."]}, "run_times": {"this_property": ["HSE06 single point with band energies (9 atoms, 48 k-points, bands at 6 k-points, spin-polarised): 32 s on 16 vCPUs (AMD EPYC).", "r²SCAN+rVV10 single point with independent-particle optics (9 atoms, 168 k-points, 94 bands, k·p interpolation between the k-points, spin-polarised): 37 s on 16 vCPUs (AMD EPYC).", "r²SCAN+rVV10 single point with independent-particle optics (9 atoms, 168 k-points, 1 k-point for the optics, 18 empty bands, spin-polarised): 42 s on 16 vCPUs (AMD EPYC).", "Together these used 30 vCPU-minutes."]}}